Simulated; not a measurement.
{"formula": "TaB", "space_group": "Cmcm", "property": "electron–phonon coupling and superconductivity", "method": {"name": "Harmonic phonons and their coupling to the electrons by linear response in PBEsol, with spin–orbit coupling, and then the isotropic Eliashberg equations, with an assumed μ* of 0.13, the conventional value (arXiv:cond-mat/9604124), which we take at the phonons' root mean square energy", "program": "dft", "known_error": "In our tests on 11 heavy superconductors it gave 0.4 to 3.4 times the measured transition temperatures, and typically 0.8 times."}, "notes": ["The mesh of phonons stands for a supercell 13 Å wide. The electrons' smearing of 0.4 eV, with which the phonons were calculated, can hide a weak charge-density wave. For the sums over the Fermi surface, the phonons and their coupling were interpolated onto a much denser mesh.", "A transition temperature of zero means that none was found down to 0.1 K.", "It's in PBEsol since the DFT code's linear response in r²SCAN doesn't take spin–orbit coupling."], "caution": "Some of these results are doubtful; see the notes after them.", "values": {"electron_phonon_coupling_lambda": 0.23, "lambda_by_the_element_that_moves": {"Ta": 0.16, "B": 0.07}, "three_lowest_branches_share_of_lambda_percent": 34, "most_strongly_coupled_share_of_the_zone_that_gives_half_of_lambda_percent": 35, "superconducting_temperature_K": 0.0, "superconducting_temperature_at_other_mu_star_K": {"0.10": 0, "0.16": 0}, "superconducting_temperature_anisotropic_K": 0.0, "sommerfeld_coefficient_with_phonon_enhancement_mJ_per_K2_per_mol_of_formula_units": 1.2, "states_of_both_spins_at_fermi_level_per_eV_per_atom": 0.2, "plasma_energy_eV": 4.5, "root_mean_square_fermi_speed_1e6_m_per_s": 0.66, "coupling_weighted_logarithmic_mean_phonon_energy_meV": 30, "coupling_weighted_root_mean_square_phonon_energy_meV": 43, "lambda_times_mean_square_phonon_energy_meV2": 410, "phonon_energy_below_which_half_of_lambda_lies_meV": 23, "highest_phonon_energy_meV": 84}, "measured": ["Measured: superconducting temperature 4 K."], "structure": {"cell": {"a": 3.279, "b": 8.683, "c": 3.155}, "sites": [["Ta", "4c", 0, 0.1455, 0.25], ["B", "4c", 0, 0.44, 0.25]], "relaxed_in": "r²SCAN", "starting_structure": "a measured one from the Crystallography Open Database"}, "ground_state": {"method": "r²SCAN", "program": "dft", "energy_above_hull_meV_per_atom": 0, "magnetic_order": "none"}, "notes_on_the_results": {"notes": ["The values aren't for the structure given, but for the one to which it relaxes again in PBEsol without spin–orbit coupling, where its volume is 1.1% smaller.", "With an eighth of the points on the mesh for the Fermi surface, λ comes out 5% lower. That is usually mostly the coarser mesh's own error, and no error bar. The full mesh's density of states is within 3% of the converged one. The phonons' own mesh wasn't refined. At q = (0, 0, 0.5), q = (0, 1, 0.5) and q = (0.5, 0.5, 0) in the reciprocal axes of the cell that is given, where a distortion would double the primitive cell, the phonons are merely interpolated, so an instability there could be missed."]}, "run_times": {"this_property": ["PBEsol single point (4 atoms, 200 k-points): 4 s on 4 vCPUs (AMD EPYC).", "PBEsol relaxation (4 atoms, 864 k-points, 6 steps): 9 s on 4 vCPUs (AMD EPYC).", "PBEsol relaxation (4 atoms, 4,480 k-points, 5 steps): 12 s on 16 vCPUs (AMD EPYC).", "PBEsol+SOC DFPT electron–phonon coupling with its ground state, Boltzmann resistivity and Eliashberg equations (4 atoms, 972 k-points, 36-point q-mesh, 18,432-point fine k- and q-mesh): 40 min on 60 vCPUs (Intel Xeon).", "Together these used 40 vCPU-hours."]}}